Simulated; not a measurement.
{"material": "amorphous Sb₂₀Se₈₀", "family": "chalcogenide glasses", "design": {"Ge": 0, "As": 0, "Sb": 20, "Si": 0, "Ga": 0, "chalcogens": {"Se": 100}}, "nominal_atomic_percent": {"Sb": 20, "Se": 80.0}, "method": "Two learned potentials were used, both NEPs fitted to r²SCAN-D3. The second is the first, fitted further with 1,739 structures of Sb with S, Se or Te. The first cooled 16 melts of about 400 atoms from 1400 K at 0.5 K/ps in LAMMPS. The second cooled 16 melts of about 400 atoms from 1400 K at 0.5 K/ps in LAMMPS. The melts were cooled under 0.1 GPa, which was then released. The density and the number density are the first potential's, at 300 K, over the 16 of its glasses that stayed amorphous. The neighbours are the second's, at 300 K, over the 16 of its own that stayed amorphous, and its density is given apart, as that hasn't been compared with measurements. The mean coordination counts an atom's neighbours, which lie within 1.18 times the sum of the covalent radii. The neighbours are counted in the same way. The rest are means over small cells of about 80 atoms, which the second potential quenched faster, at its own density. r²SCAN-D3 in the DFT code relaxed the atoms without spin, with the volume held, and HSE06 was run on the result. A gap lies between a cell's highest filled and lowest empty levels at Γ. The gap without tail states leaves about four orbitals per hundred atoms out of each band. The formation energy is from the elements' crystals, with no correction. The quench is many orders of magnitude faster than any real melt's, and the glass has no hydrogen or pores, so a deposited film may be denser or lighter. This composition may crystallise or unmix when it is really melted. The potentials' structures are approximate, which can leave the gaps a little too narrow, and the second's haven't been compared with measurements. No glass with Sb and without Ge was compared with measurements. In such selenides the first potential has given Sb four Se at 2.72 Å, where measured Ge–Ga–Sb–Se glasses have three at 2.58 Å, so its network, and with it the density, may be an artefact.", "check_against_measurements": {"summary": "This method's density was compared with 44 bulk chalcogenide glasses. It was 5% low on average and 12% low at worst, and a change between any two was off by 4.4% (root mean square). Between like glasses of one series it did no better than keeping the volume of an atom constant. The error follows the composition, for a reason that is unchecked. Ge–As–Se glasses with at most 25% Ge and at least 60% Se were 6 to 10% too light and GeS₂ 12%, while selenides with 33 to 40% Ge were within 2%, glasses with Ga within about 3%, and tellurides 0 to 5% too light. The number density is the same quantity over the known mean mass, so it has the same errors. No deposited film was compared, and nor was any gap, formation energy or coordination number.", "properties": {"density": {"bar": "met", "least_change_taken_as_resolved": "13%"}, "number density": {"bar": "met", "least_change_taken_as_resolved": "13%"}}}, "density_g_per_cm3": {"mean": 4.753, "standard_error": 0.005}, "atoms_per_nm3": {"mean": 32.698, "standard_error": 0.035}, "mean_coordination": {"mean": 2.261, "standard_error": 0.005}, "formation_energy_ev_per_atom": {"mean": -0.036, "standard_error": 0.003}, "r2scan_gap_ev": null, "r2scan_gap_without_tail_states_ev": {"mean": 1.523, "standard_error": 0.028}, "hse06_gap_ev": null, "hse06_gap_without_tail_states_ev": {"mean": 2.039, "standard_error": 0.03}, "each_glass_density_g_per_cm3": [4.773, 4.723, 4.74, 4.739, 4.749, 4.742, 4.744, 4.771, 4.758, 4.736, 4.754, 4.738, 4.77, 4.809, 4.74, 4.756], "neighbours": {"Sb": {"Se": {"number": 3.163, "distance_angstrom": 2.669}}, "Se": {"Sb": {"number": 0.791, "distance_angstrom": 2.669}, "Se": {"number": 1.245, "distance_angstrom": 2.364}}}, "small_cells": {"asked": 6, "relaxed": 6, "with_hse06": 6, "whose_relaxation_ended_early": 0, "with_crystalline_order": 0}, "second_potentials_density_g_per_cm3": {"mean": 4.607, "standard_error": 0.008}, "notes_on_the_results": {"why_null": "Values of r2scan_gap_ev and hse06_gap_ev that aren't known to be sound are left out."}, "run_times": ["the first learned potential's quench at 0.5 K/ps in LAMMPS, 4 melts to a run, 4 runs (400 atoms): 4,648 to 4,683 s each on 4 vCPUs (Intel Xeon).", "the second learned potential's quench at 0.5 K/ps in LAMMPS, 16 melts to a run: 5,856 s on 16 vCPUs (AMD EPYC).", "the second learned potential's quench of small cells in LAMMPS, 6 cells to a run: 98 s on 8 vCPUs (Intel Xeon).", "r²SCAN-D3 relaxation of the atoms in the DFT code, 6 cells to a run: 756 s on 16 vCPUs (Intel Xeon).", "HSE06 single point, 6 cells to a run: 232 s on 16 vCPUs (AMD EPYC).", "r²SCAN-D3 single point, 6 cells to a run: 85 s on 16 vCPUs (AMD EPYC)."]}